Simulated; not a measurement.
{"formula": "Pu", "space_group": "Fm-3m", "property": "altermagnetism and spin splitting", "method": {"name": "r²SCAN", "program": "dft", "known_error": "Its classing of a given order agreed with a second analysis for all 137 antiferromagnets in our tests, so it is as sure as the calculated order and structure."}, "notes": ["These values belong to the calculated collinear order, which may well not be the real one, and another order would have others.", "The values leave out spin–orbit coupling.", "The remaining notes are on the crystal's structure and ground state.", "A real form can lie above another if it is made at high pressure or temperature. DFT can also misrank two forms, as r²SCAN puts rutile above anatase, and hcp Co above bcc.", "A partly filled 5f shell has several states in r²SCAN, and a calculation can end in one that is up to 0.1 eV per atom above the lowest, with another gap and another ranking of the magnetic orders. In our tests, r²SCAN's volumes for metals with moments on plutonium ran from 6% too small to 10% too large.", "The moments on plutonium are the spins alone, without the orbital moment, which opposes the spin and is usually as large or larger. The real moments on plutonium, and their order, may be quite different, and in many such metals they vanish. With five 5f electrons plutonium's real moment is about 1 μB at most, and with six it is zero, so a larger spin here doesn't mean a larger real moment.", "DFT can miss strong correlation in the 5f bands of plutonium, so the real states at the Fermi level may be quite different.", "r²SCAN can give a metal moments that are too large, or that the real one lacks, and can choose the wrong order."], "caution": "The crystal's structure or ground state is in some doubt; see the notes after the results.", "structure": {"cell": {"a": 4.566}, "sites": [["Pu", "4a", 0, 0, 0]], "relaxed_in": "r²SCAN", "starting_structure": "a measured one from the Crystallography Open Database"}, "values": {"is_altermagnet": false, "largest_spin_moment_within_a_sphere_μB": 4.83}, "ground_state": {"method": "r²SCAN", "program": "dft", "energy_above_hull_meV_per_atom": 25, "magnetic_order": "antiferromagnetic"}, "notes_on_the_results": {"notes": ["In the calculated order, spins are opposed in 2/3 of the Pu–Pu pairs at 3.23 Å and in none at 4.57 Å. The real crystal's pattern can be another.", "It isn't an altermagnet, since a translation takes one spin's atoms to the other's, which makes the two spins' bands the same at every k-point. None of the orders that were searched is one.", "The remaining notes are on the crystal's structure and ground state.", "The crystal lies 25 meV per atom above another structure of this formula, one from the Materials Project in space group C2/m.", "In its magnetic order, a distortion strains the crystal by up to 2.1%, which is averaged out in the structure that is given.", "Spin–orbit coupling takes the ground state's density of states at the Fermi level from 2.32 to 2.80 per eV per atom. So large a change may come from a sharp peak, and is then unreliable."]}}